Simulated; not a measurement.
{"formula": "C13H16O2", "space_group": "P-1", "property": "electric field gradients and quadrupole couplings", "method": {"name": "r²SCAN+rVV10", "program": "dft", "known_error": "In our tests on 74 crystals, 83 quadrupole couplings of various elements lay typically 10% from the measured ones, and within 25% four times in five, though small ones can be far off."}, "notes": ["The gradients are for atoms at rest. Vzz is the tensor's principal value of largest size. A coupling is the size of eQVzz/h, for the isotope's tabulated quadrupole moment Q (Stone, IAEA, INDC(NDS)-0833, 2021). A site's number counts its element's sites in the structure's order.", "Our tests had no ²H. Where water or a CH₃, NH₃ or NH₄ group turns, a measured coupling is an average, and can be far smaller.", "The remaining notes are on the crystal's structure and ground state.", "In a crystal of molecules, the gap in r²SCAN+rVV10 was typically 35 to 45% narrower than by G₀W₀ in our tests."], "caution": "Some of these results are doubtful; see the notes after them.", "values": {"sites": {"C1": {"Vzz_1e21_V_per_m2": 2.83, "asymmetry": 0.7}, "C2": {"Vzz_1e21_V_per_m2": 3.12, "asymmetry": 0.89}, "C3": {"Vzz_1e21_V_per_m2": -1.91, "asymmetry": 0.73}, "C4": {"Vzz_1e21_V_per_m2": 4.19, "asymmetry": 0.27}, "C5": {"Vzz_1e21_V_per_m2": 2.33, "asymmetry": 0.83}, "C6": {"Vzz_1e21_V_per_m2": -2.03, "asymmetry": 0.98}, "C7": {"Vzz_1e21_V_per_m2": 0.6, "asymmetry": 0.4}, "C8": {"Vzz_1e21_V_per_m2": 0.73, "asymmetry": 0.4}, "C9": {"Vzz_1e21_V_per_m2": 0.77, "asymmetry": 0.8}, "C10": {"Vzz_1e21_V_per_m2": 4.2, "asymmetry": 0.23}, "C11": {"Vzz_1e21_V_per_m2": 1.23, "asymmetry": 0.69}, "C12": {"Vzz_1e21_V_per_m2": 0.95, "asymmetry": 0.57}, "C13": {"Vzz_1e21_V_per_m2": 1.21, "asymmetry": 0.67}, "H1": {"Vzz_1e21_V_per_m2": 2.72, "asymmetry": 0.07, "isotope": "2H", "quadrupole_coupling_size_MHz": 0.188, "highest_NQR_line_MHz": 0.144}, "H2": {"Vzz_1e21_V_per_m2": 2.75, "asymmetry": 0.01, "isotope": "2H", "quadrupole_coupling_size_MHz": 0.19, "highest_NQR_line_MHz": 0.143}, "H3": {"Vzz_1e21_V_per_m2": 2.72, "asymmetry": 0.01, "isotope": "2H", "quadrupole_coupling_size_MHz": 0.188, "highest_NQR_line_MHz": 0.142}, "H4": {"Vzz_1e21_V_per_m2": 2.61, "asymmetry": 0.06, "isotope": "2H", "quadrupole_coupling_size_MHz": 0.181, "highest_NQR_line_MHz": 0.138}, "H5": {"Vzz_1e21_V_per_m2": 2.72, "asymmetry": 0.02, "isotope": "2H", "quadrupole_coupling_size_MHz": 0.188, "highest_NQR_line_MHz": 0.142}, "H6": {"Vzz_1e21_V_per_m2": 2.69, "asymmetry": 0.06, "isotope": "2H", "quadrupole_coupling_size_MHz": 0.186, "highest_NQR_line_MHz": 0.142}, "H7": {"Vzz_1e21_V_per_m2": 2.72, "asymmetry": 0.02, "isotope": "2H", "quadrupole_coupling_size_MHz": 0.188, "highest_NQR_line_MHz": 0.142}, "H8": {"Vzz_1e21_V_per_m2": 2.81, "asymmetry": 0.02, "isotope": "2H", "quadrupole_coupling_size_MHz": 0.194, "highest_NQR_line_MHz": 0.147}, "H9": {"Vzz_1e21_V_per_m2": 2.76, "asymmetry": 0.02, "isotope": "2H", "quadrupole_coupling_size_MHz": 0.191, "highest_NQR_line_MHz": 0.144}, "H10": {"Vzz_1e21_V_per_m2": 2.72, "asymmetry": 0.02, "isotope": "2H", "quadrupole_coupling_size_MHz": 0.188, "highest_NQR_line_MHz": 0.142}, "H11": {"Vzz_1e21_V_per_m2": 2.7, "asymmetry": 0.02, "isotope": "2H", "quadrupole_coupling_size_MHz": 0.186, "highest_NQR_line_MHz": 0.141}, "H12": {"Vzz_1e21_V_per_m2": 2.77, "asymmetry": 0.01, "isotope": "2H", "quadrupole_coupling_size_MHz": 0.191, "highest_NQR_line_MHz": 0.144}, "H13": {"Vzz_1e21_V_per_m2": 2.61, "asymmetry": 0.06, "isotope": "2H", "quadrupole_coupling_size_MHz": 0.18, "highest_NQR_line_MHz": 0.138}, "H14": {"Vzz_1e21_V_per_m2": 2.81, "asymmetry": 0.03, "isotope": "2H", "quadrupole_coupling_size_MHz": 0.194, "highest_NQR_line_MHz": 0.147}, "H15": {"Vzz_1e21_V_per_m2": 2.66, "asymmetry": 0.02, "isotope": "2H", "quadrupole_coupling_size_MHz": 0.184, "highest_NQR_line_MHz": 0.139}, "H16": {"Vzz_1e21_V_per_m2": 2.77, "asymmetry": 0.02, "isotope": "2H", "quadrupole_coupling_size_MHz": 0.191, "highest_NQR_line_MHz": 0.145}, "O1": {"Vzz_1e21_V_per_m2": -19.2, "asymmetry": 0.86, "Vzz_axis": "at 88° to its shortest bond (to C)", "isotope": "17O", "quadrupole_coupling_size_MHz": 11.9, "highest_NQR_line_MHz": 3.21}, "O2": {"Vzz_1e21_V_per_m2": -19.0, "asymmetry": 0.88, "Vzz_axis": "at 88° to its shortest bond (to C)", "isotope": "17O", "quadrupole_coupling_size_MHz": 11.8, "highest_NQR_line_MHz": 3.17}}}, "structure": {"cell": {"a": 5.766, "b": 7.526, "c": 11.662, "alpha": 79.23, "beta": 81.88, "gamma": 89.39}, "sites": [["C", "2i", 0.0688, 0.2187, 0.3437], ["C", "2i", 0.0651, 0.8042, 0.8333], ["C", "2i", 0.0862, 0.1192, 0.259], ["C", "2i", 0.0837, 0.7282, 0.0296], ["C", "2i", 0.1037, 0.6378, 0.6803], ["C", "2i", 0.187, 0.6498, 0.7803], ["C", "2i", 0.2198, 0.4955, 0.6199], ["C", "2i", 0.2255, 0.1545, 0.4339], ["C", "2i", 0.2449, 0.963, 0.2769], ["C", "2i", 0.2824, 0.8632, 0.9701], ["C", "2i", 0.3511, 0.9912, 0.3881], ["C", "2i", 0.3806, 0.522, 0.8063], ["C", "2i", 0.3862, 0.406, 0.7079], ["H", "2i", -0.012, 0.7664, 0.1086], ["H", "2i", 0.0952, 0.3978, 0.6031], ["H", "2i", 0.1287, 0.1148, 0.5229], ["H", "2i", 0.1457, 0.5896, 0.0502], ["H", "2i", 0.1478, 0.834, 0.2916], ["H", "2i", 0.29, 0.9778, 0.0143], ["H", "2i", 0.316, 0.5544, 0.5332], ["H", "2i", 0.3308, 0.8698, 0.4567], ["H", "2i", 0.3507, 0.2601, 0.4393], ["H", "2i", 0.3269, 0.2677, 0.7465], ["H", "2i", 0.3507, 0.4382, 0.8947], ["H", "2i", 0.3822, 0.9606, 0.2025], ["H", "2i", 0.453, 0.7977, 0.962], ["H", "2i", 0.4356, 0.6031, 0.3366], ["H", "2i", 0.453, 0.4046, 0.1999], ["H", "2i", 0.4613, 0.9804, 0.6359], ["O", "2i", 0.075, 0.2578, 0.0559], ["O", "2i", 0.2197, 0.9336, 0.8556]], "relaxed_in": "r²SCAN+rVV10", "starting_structure": "a measured one from the Crystallography Open Database"}, "ground_state": {"method": "r²SCAN+rVV10", "program": "dft", "energy_above_hull_meV_per_atom": 210, "magnetic_order": "none"}, "notes_on_the_results": {"notes": ["By Löwdin's projections, O1's p orbital along the axis of Vzz holds 1.88 electrons, and the two across it 1.42 each on average; O2's p orbital along the axis of Vzz holds 1.88 electrons, and the two across it 1.42 each on average. These counts move charge from anions to cations, so they compare only between sites with like neighbours, and to about 0.03 electron. In our tests such counts followed large changes of a gradient, but not always those of about 10%.", "Where the asymmetry is near 1, Vzz's sign and axis say little.", "The remaining notes are on the crystal's structure and ground state.", "Its volume ends 5% smaller than in the measured structure from which it began. The calculation leaves out thermal and zero-point expansion."]}, "run_times": {"this_property": ["r²SCAN+rVV10 single point with electric field gradients (62 atoms, 90 k-points): 19 s on 16 vCPUs (AMD EPYC).", "r²SCAN+rVV10 single point (62 atoms, 90 k-points): 37 s on 16 vCPUs (AMD EPYC).", "Together these used 15 vCPU-minutes."]}}